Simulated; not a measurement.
{"material": "A free film of tetragonal (P4₂/nmc) Hf0.5Zr0.5O2 with (100) faces, 8 layers of cations thick, at its crystal's own lattice, with 1 × (O added as a peroxide) on each face of the cell", "series": ["A free film of tetragonal (P4₂/nmc) Hf0.5Zr0.5O2 with (100) faces, 8 layers of cations thick, at its crystal's own lattice, with both faces ended alike. What changes is the ending.", "A free film of a compound in the phase tetragonal (P4₂/nmc) with (100) faces, 8 layers of cations thick, at its crystal's own lattice, with 1 × (O added as a peroxide) on each face of the cell. What changes is the compound.", "A free film of Hf0.5Zr0.5O2 with faces that come from the fluorite cube's {110}, 8 layers of cations thick, at its crystal's own lattice, with 1 × (O added as a peroxide) on each face of the cell. What changes is the phase and its face.", "A free film of tetragonal (P4₂/nmc) Hf0.5Zr0.5O2 with (100) faces, 8 layers of cations thick, at its crystal's own lattice, with n × (O added as a peroxide) on each face of the cell. What changes is the number n."], "method": "Plane-wave PAW DFT in VASP 6.6.1, with static nuclei and a 600 eV cutoff, on a neutral periodic film of Hf8Zr8O34 with 14 Å of vacuum and a dipole correction. It was cut from the crystal's r²SCAN+rVV10 structure (indexed on a cell of 3.580, 3.580 and 5.181 Å at 90.0°, 90.0° and 90.0°), with a face of 5.181 × 7.160 Å at 90.0°. Hf and Zr fill alternate planes, which cross the film. Energies are on a 2×1 k-mesh that is shifted off Γ. Levels are on a 2×2 one with Γ, which can miss a band's edge, and so are HSE06's energies, as differences from r²SCAN+rVV10's. One-shot HSE06 is HSE06's energy and levels on r²SCAN+rVV10's orbitals, without self-consistency. There is no vibrational energy, substrate or electrode. The learned potential PET-MAD, with an electrostatic term of ours, relaxed 369 arrangements of a face on 1 cut of the crystal, with the inside held, and then 82 whole films. It also relaxed 1 start made from the forms that like films take at another thickness or strain, in a smaller cell or in a like compound, or from its own with Hf and Zr exchanged. With steps from PET-MAD, r²SCAN+rVV10 relaxed 6 structures, and this is the lowest that keeps the phase. The others ended +0.15, -0.99, -1.08, -1.16 and -1.16 eV from it. One that only DFT keeps may have little or no barrier against leaving its phase. No larger cell was searched, and no other phase unless this film or a like one fell into it. Every atom was free, with no symmetry. The other functionals' values are single points on that structure and on its crystal's. By our own marks, a film keeps its phase if at most a twentieth of its middle layers' bonds break, as few are new, and as vectors they lie within 0.3 Å of the crystal's on average, and keep 40% of the differences between their lengths. A bond that moves by over 1.2 Å counts as broken.", "known_errors": ["We have no measured energy for this sort of ending.", "The crystals' ionisation energies in HSE06, one-shot or self-consistent, against 9 from photoemission on oxides and GaN: 7% off on average (our mark is 10%), and 3 are too large in size; the changes between them are 71% off (mark 50%), and 24 of 27 go the right way. This missed our marks.", "A search with twice the effort, from another seed, found a lower form, by over 0.02 J/m², in 3 of 34 films with an ending or moved ions that keep their phase. The largest gain was 0.09 J/m², or 8% of their mean surface energy.", "The records give the forms so found, but a film with no such start may have missed as much.", "In PBEsol, Quantum ESPRESSO's energies for each area differ from VASP's by 1.1% on average, in 82 of our bare films.", "On average over the 306 of our bare Hf0.5Zr0.5O2 films that had both, one-shot HSE06 differs from self-consistent HSE06 by 0.2% in the energy for each area, +0.05 eV (+0.6%) in the ionisation energy and +0.13 eV (+2.4%) in the gap."], "doubts": ["Some of these results are doubtful; see the notes after them."], "thickness_at_the_crystal's_density_nm": 1.43, "r²SCAN+rVV10_phase": "Of the 96 bonds that its middle has as cut, it has broken 2, and it has made 0 new. As vectors they lie 0.24 Å from the crystal's, and have 72% of the differences between their lengths. The coordination there is 6.9. So it keeps its phase. It is only metastable, as another film that was found lies 1.16 eV a cell (72 meV per cation) lower in r²SCAN+rVV10, at the same lattice. Of the 96 bonds that that one's middle has as cut, it has broken 12, and it has made 0 new. As vectors they lie 0.39 Å from the crystal's, and have 128% of the differences between their lengths. The coordination there is 6.3. So it has left its phase, as it was cut. Of the compound's crystals that we calculated, each turned and strained to fit, the nearest to its middle is tetragonal (P4₂/nmc), with the atoms a root-mean-square 0.22 Å off, and the next is polar orthorhombic (Pca2₁), at 0.45 Å. That is no close fit.", "energies": {"about": "The film's energy over that of its crystal and the gases, for the area of its two faces, so it's their mean. The cell takes up 1 O2, as free molecules at 0 K.", "surface_energy_J_per_m2": {"r²SCAN+rVV10": 1.852, "r²SCAN": 1.656, "PBEsol": 1.47, "LDA": 1.567, "one-shot HSE06": 1.609, "HSE06": 1.6, "spread_as_percent_of_the_main_value": 21}, "the_compound's_usual_phase": "monoclinic (P2₁/c)", "the_film's_energy_over_that_phase's_crystal_and_the_gases_meV_per_cation": {"r²SCAN+rVV10": 630.6, "r²SCAN": 592.8, "PBEsol": 532.0, "LDA": 537.9, "one-shot HSE06": 591.1, "HSE06": 587.5}, "its_own_crystal's_part_of_that_meV_per_cation": {"r²SCAN+rVV10": 94.5, "r²SCAN": 113.7, "PBEsol": 106.7, "LDA": 84.5, "one-shot HSE06": 125.5, "HSE06": 124.3}, "coverage": "2.70 × (O added as a peroxide) per nm²", "energy_of_the_change_from_the_bare_film_eV": {"for": "each (O added as a peroxide)", "r²SCAN+rVV10": -0.113, "r²SCAN": 0.022, "PBEsol": -0.185, "LDA": -0.613, "one-shot HSE06": 0.151, "HSE06": 0.133, "methods_agree_on_the_sign": "no"}}, "r²SCAN+rVV10_stress": {"about": "The film's stress beyond its crystal's, as the mean of its two faces. It's positive where a face would shrink, and x is along the cell's first axis.", "surface_stress_N_per_m": {"xx": -0.07, "yy": 4.94, "xy": 0.1}}, "levels_eV": {"the_top's_vacuum_over_the_bottom's": {"r²SCAN+rVV10": 0.0, "r²SCAN": 0.0, "PBEsol": 0.0, "LDA": 0.0, "HSE06": 0.0}, "about_the_edges": "Against the vacuum beside each face. The film's own edges are its last filled and first empty levels, wherever in the film they lie. The crystal's edges are those of the bulk, placed by the mean potential at the middle layers' cations, so they leave out surface states and confinement.", "the_film's_own_edges": {"r²SCAN+rVV10": {"top": {"ionisation_energy": 6.32, "electron_affinity": 2.51}, "bottom": {"ionisation_energy": 6.32, "electron_affinity": 2.51}, "gap": 3.82}, "one-shot HSE06": {"top": {"ionisation_energy": 7.17, "electron_affinity": 2.04}, "bottom": {"ionisation_energy": 7.17, "electron_affinity": 2.04}, "gap": 5.13}, "HSE06": {"top": {"ionisation_energy": 7.13, "electron_affinity": 2.1}, "bottom": {"ionisation_energy": 7.13, "electron_affinity": 2.1}, "gap": 5.03}}, "the_crystal's_edges": {"r²SCAN+rVV10": {"top": {"ionisation_energy": 7.0, "electron_affinity": 2.19}, "bottom": {"ionisation_energy": 7.0, "electron_affinity": 2.19}, "gap": 4.81}, "one-shot HSE06": {"top": {"ionisation_energy": 7.7, "electron_affinity": 1.69}, "bottom": {"ionisation_energy": 7.7, "electron_affinity": 1.69}, "gap": 6.01}, "HSE06": {"top": {"ionisation_energy": 7.68, "electron_affinity": 1.76}, "bottom": {"ionisation_energy": 7.68, "electron_affinity": 1.76}, "gap": 5.92}}, "change_in_the_crystal's_ionisation_energy_from_the_bare_film_as_the_faces'_mean": {"r²SCAN+rVV10": -0.23, "one-shot HSE06": -0.23, "HSE06": -0.22, "methods_agree_on_the_sign": "yes"}, "a_triplet's_energy_over_this_state_in_r²SCAN+rVV10": "about 3.9. "}, "r²SCAN+rVV10_structure": {"about": "Coordinations are Hoppe's effective ones, with their weighted bond lengths. An anion's charge is Bader's, with its hydrogens'. A face's anions are those down to 1.2 Å under its outer layer of cations.", "space_group_within_0.05_A": "P-1", "its_cut_leaves_two_like_faces": true, "the_crystal": {"coordination": 6.7, "bond_A": 2.15, "bader_charge_e": 2.68, "anions": ["8 O on 4 cations at 2.22 Å, -1.34 e"]}, "layers_of_cations_from_the_top": {"coordination": [5.7, 7.2, 7.0, 6.8, 6.8, 7.0, 7.2, 5.7], "bond_A": [2.098, 2.17, 2.164, 2.159, 2.159, 2.163, 2.17, 2.098], "bader_charge_e": [2.6, 2.65, 2.68, 2.68, 2.68, 2.68, 2.65, 2.6]}, "spacings_between_them_A": [1.447, 1.989, 1.727, 1.842, 1.727, 1.989, 1.446], "their_changes_from_the_crystal's_percent": [-19.2, 11.1, -3.5, 2.9, -3.5, 11.1, -19.2], "each_face's_anions_and_any_foreign_ones_inside": {"top": ["1 O on 2 cations at 2.00 Å, -1.25 e", "2 O on 3 cations at 2.11 Å, -1.30 e", "2 O of a peroxide on 2 cations at 2.21 Å, -0.68 e"], "bottom": ["1 O on 2 cations at 2.00 Å, -1.25 e", "2 O on 3 cations at 2.11 Å, -1.30 e", "2 O of a peroxide on 2 cations at 2.21 Å, -0.68 e"]}, "cell_A": [[5.181, 0.0, 0.0], [0.0, 7.16, 0.0], [0.0, 0.0, 27.1]], "fractional_positions": {"O": "0.9750 0.0011 0.7422; 0.3169 0.5050 0.7381; 0.4484 0.1027 0.7376; 0.4466 0.8980 0.7373; 0.8372 0.5033 0.7330; 0.8010 0.7651 0.6682; 0.8000 0.2394 0.6673; 0.2964 0.2807 0.6615; 0.2957 0.7238 0.6607; 0.2166 0.0052 0.6075; 0.6903 0.5043 0.6038; 0.7216 0.9996 0.5970; 0.1740 0.4969 0.5861; 0.2939 0.7667 0.5364; 0.7911 0.2591 0.5339; 0.7880 0.7423 0.5319; 0.2894 0.2357 0.5314; 0.2092 0.5148 0.4686; 0.7107 0.0082 0.4681; 0.7075 0.4916 0.4661; 0.2049 0.9839 0.4636; 0.3249 0.2536 0.4139; 0.7773 0.7509 0.4030; 0.8086 0.2464 0.3962; 0.2823 0.7453 0.3925; 0.2031 0.0267 0.3393; 0.2025 0.4699 0.3385; 0.6989 0.5111 0.3327; 0.6980 0.9855 0.3318; 0.6616 0.2472 0.2670; 0.0523 0.8526 0.2626; 0.0505 0.6479 0.2623; 0.1820 0.2456 0.2619; 0.5240 0.7495 0.2578", "Zr": "0.0736 0.2626 0.7250; 0.5151 0.0018 0.6643; 0.0057 0.7484 0.5975; 0.4965 0.4988 0.5355; 0.0023 0.2518 0.4645; 0.4930 0.0020 0.4025; 0.9839 0.7488 0.3357; 0.4253 0.4881 0.2750", "Hf": "0.0746 0.7395 0.7239; 0.5652 0.5023 0.6779; 0.0003 0.2499 0.5979; 0.5093 0.0031 0.5325; 0.9894 0.7475 0.4675; 0.4985 0.5005 0.4021; 0.9336 0.2482 0.3221; 0.4243 0.0111 0.2761"}}, "notes_on_the_results": {"doubts": ["Any faces with which it leaves its phase are passed over, so its faces needn't be those that it has at other thicknesses.", "The bare film that its change counts from is only metastable, 0.30 J/m² over one that has left the phase, in r²SCAN+rVV10.", "No barrier towards the lower film was calculated, so this one may only rest on a shoulder on the way there."]}, "run_times": ["a crystal's r²SCAN+rVV10 relaxation in VASP, with steps from PET-MAD, 6 runs (12 to 24 atoms): 246 to 776 s each on 16 vCPUs (AMD EPYC, Intel Xeon).", "a search of the faces with the learned potential PET-MAD, 5 runs (48 to 50 atoms): 213 to 532 s each on 16 vCPUs (AMD EPYC, Intel Xeon).", "a film's r²SCAN+rVV10 relaxation in VASP, with steps from PET-MAD, 12 runs (48 to 50 atoms): 492 to 2,179 s each on 16 vCPUs (AMD EPYC, Intel Xeon).", "relaxations with the learned potential PET-MAD, 4 runs (48 to 50 atoms): 38 to 115 s each on 8 vCPUs (AMD EPYC, Intel Xeon).", "a film's single points in VASP, in r²SCAN+rVV10, r²SCAN, PBEsol and the LDA, with Bader's charges by critic2, 2 runs (48 to 50 atoms): 648 to 846 s each on 16 vCPUs (AMD EPYC).", "a film's r²SCAN+rVV10 single point in VASP, as a triplet (50 atoms): 1,448 s on 16 vCPUs (Intel Xeon).", "a film's one-shot HSE06 single point in VASP, after one in r²SCAN+rVV10, 2 runs (48 to 50 atoms): 612 to 774 s each on 16 vCPUs (AMD EPYC, Intel Xeon).", "a film's HSE06 single point in VASP, after one in r²SCAN+rVV10, 2 runs (48 to 50 atoms): 4,132 to 4,348 s each on 32 vCPUs (AMD EPYC).", "a crystal's single points in VASP, in r²SCAN+rVV10, r²SCAN, PBEsol and the LDA, with Bader's charges by critic2 (12 atoms): 167 s on 8 vCPUs (AMD EPYC).", "a crystal's one-shot HSE06 single point in VASP, after one in r²SCAN+rVV10, 3 runs (12 atoms): 121 to 210 s each on 8 vCPUs (AMD EPYC, Intel Xeon).", "a crystal's HSE06 single point in VASP, after one in r²SCAN+rVV10, 3 runs (12 atoms): 929 to 1,375 s each on 32 vCPUs (AMD EPYC).", "a crystal's single points in VASP, in r²SCAN+rVV10, r²SCAN, PBEsol and the LDA, with Bader's charges by critic2, 2 runs (12 atoms): 173 to 322 s each on 16 vCPUs (AMD EPYC).", "a molecule's r²SCAN+rVV10 relaxation in VASP, with steps from PET-MAD, and its single points in the other functionals (2 atoms): 832 s on 16 vCPUs (AMD EPYC)."]}